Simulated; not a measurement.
{"formula": "HfIrSb", "space_group": "F-43m", "property": "piezoelectric response", "method": {"name": "r²SCAN, from the Berry phases and stresses of strained cells, the Born charges and the vibrations at Γ, at 0 K", "program": "dft", "known_error": "In our tests of r²SCAN on three crystals like wurtzite, d₃₃ was 2 to 20% from the measured one, and a soft crystal's coefficients, or those whose electrons' and atoms' parts largely cancel, can be much further off."}, "notes": ["The coefficients are the independent ones of one domain, in Voigt's notation, with x along a and y in the plane of a and b. e is for a held strain, and d for a free crystal. Both change sign in the inverted crystal.", "The values leave out spin–orbit coupling.", "The remaining notes are on the crystal's structure and ground state.", "The gap in r²SCAN is typically 20 to 30% too narrow, by our tests.", "With spin–orbit coupling a gap in r²SCAN is usually too narrow, so it needn't be nearer the real one than the gap without."], "values": {"largest_longitudinal_e_C_per_m2": 0.21, "largest_longitudinal_d_pC_per_N": 1.3, "largest_shear_d_pC_per_N": 2.2, "size_of_hydrostatic_d_pC_per_N": 0.0, "largest_longitudinal_g_mV_m_per_N": 7.2, "largest_thickness_coupling_k2_percent": 0.1, "largest_shear_thickness_coupling_k2_percent": 0.2, "largest_clamped_film_e31f_C_per_m2": 0.21, "largest_harvesting_figure_GPa": 0.24, "e_C_per_m2": {"e14": -0.18}, "d_pC_per_N": {"d14": -2.2}, "elastic_constants_GPa": {"C11": 265, "C12": 122, "C44": 83.3}}, "structure": {"cell": {"a": 6.299}, "sites": [["Hf", "4a", 0, 0, 0], ["Ir", "4c", 0.25, 0.25, 0.25], ["Sb", "4b", 0.5, 0.5, 0.5]], "relaxed_in": "r²SCAN", "starting_structure": "a calculated one from the Open Quantum Materials Database"}, "ground_state": {"method": "r²SCAN", "program": "dft", "energy_above_hull_meV_per_atom": 0, "magnetic_order": "none"}, "notes_on_the_results": {"notes": ["The longitudinal e is largest in size along [111], at −0.21 C/m². Of that, −0.07 comes from the electrons with the atoms held, and −0.14 from the atoms' shifts, to which the vibration at 175 cm⁻¹ (57% Sb and 42% Ir, by kinetic energy) gives −0.65.", "A plate's most nearly longitudinal thickness vibration has a coupling k² of up to 0.1%, with the plate's normal along [111]. Along it, the static permittivity with the cell held is 20.1, and the stiffness against stretching is 281 GPa. A shear thickness vibration's k² is up to 0.2%, with the normal along [110]. Its motion is along (x, y, z) = (0.00, 0.00, 1.00), with an e of 0.18 C/m² in size and a stiffness at zero field of 83.3 GPa. The static permittivity along that normal is 20.1.", "In a film that its substrate holds in the plane, the transverse coefficient e₃₁,f, which is the charge on its faces for a stretch in the plane, is up to 0.21 C/m² in size, with the film's normal along (x, y, z) = (0.47, 0.47, 0.75). With that normal, e₃₁,f is +0.21 C/m² for a stretch along (x, y, z) = (0.71, −0.71, 0.00), against +0.12 for one across that. Of the +0.21, +0.07 comes from the electrons with the atoms held, and +0.14 from the atoms' shifts, to which the vibration at 175 cm⁻¹ (57% Sb and 42% Ir, by kinetic energy) gives +0.63. The harvesting figure e₃₁,f²/ε is up to 0.24 GPa, with the normal along (x, y, z) = (0.47, 0.47, 0.75), where the film's relative permittivity is 20.1.", "In size, the largest longitudinal d is 1.3 pC/N, along [111]. The largest voltage coefficient g of a plate with electrodes on its faces, which is d over the free crystal's permittivity, both along its normal, is 7.2 mV m/N, along [111]. The largest shear coefficient of any cut is 2.2 pC/N in size, with the field along [001], and the shear in the plane normal to the field. The crystal isn't polar, so an equal pressure on all sides gives no polarisation."]}, "run_times": {"this_property": ["r²SCAN DFPT Γ-point phonons, permittivity and Born charges with their ground state (3 atoms, 7×7×7 k-mesh, further k-points of its own for the field's response): 20 s on 4 vCPUs (AMD EPYC).", "r²SCAN single point with Berry-phase polarisation, 3 runs (3 atoms, 8×8×8 k-mesh): 6 to 10 s each on 4 vCPUs (AMD EPYC), summing to 26 s.", "Together these used 3.1 vCPU-minutes."]}}